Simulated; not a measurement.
{"material": "In₀.₃₁₂₅Al₀.₅Ga₀.₁₈₇₅N/Al₀.₄₃₇₅Ga₀.₅₆₂₅N on GaN(10−10)", "family": "junctions of wurtzite nitrides and oxides", "design": {"substrate": "GaN", "face": "10-10", "first": "In0.3125Al0.5Ga0.1875N", "second": "Al0.4375Ga0.5625N"}, "junction": "In₀.₃₁₂₅Al₀.₅Ga₀.₁₈₇₅N/Al₀.₄₃₇₅Ga₀.₅₆₂₅N on GaN(10−10)", "substrate": "GaN", "face": "10-10", "method": "VASP 6.6.1, with our DFT code for larger cells. Each layer is strained to the substrate's lattice and relaxed in r²SCAN+rVV10. Its band edges are HSE06's, plus the shift that spin–orbit coupling gives the valence edge in r²SCAN. A superlattice of the two, relaxed in r²SCAN, lines them up. An alloy's conduction edge is the centre of its lowest unfolded valley. For the first layer, our DFT code then relaxed the small cell and several random ones of 256 atoms in r²SCAN+rVV10, under the same strain, and calculated their levels in HSE06. The random cells' mean edges take the place of the small cell's. They are lined up with that cell by the mean potential at their atoms. The two programs' energies are matched at the small cell's highest filled and lowest empty levels, and our DFT code's unfolded weights are scaled to match VASP's in the small cell. The superlattice, the spin–orbit shift and the structures that are shown are the small cell's.", "check_against_measurements": {"summary": "Against ten measured wurtzite junctions, all with GaN or ZnO as one side, changes in the barrier for holes were worse than predicting none. That comes from ScAlN on GaN, which missed a second-hand value (Jin et al., 2020, as quoted by Lonergan et al., 2026) by 0.79 eV. Our DFT code gives the same barrier within 0.01, and the cause is unchecked. Scandium was left out of these rules after that was seen. The other nine missed by 0.07 on average, where their measured barriers average only 0.11 and none is over 0.25, so they miss the bar too. Of four barriers for electrons, two came out at about half the measured value, and one at over twice it. Larger barriers are unchecked, and the gaps weren't scored.", "properties": {"barrier for electrons": {"bar": "missed, with only four measured junctions against the six needed, which were 0.18 eV off on barriers that average 0.33", "least_change_taken_as_resolved": "0.35 eV"}, "barrier for holes": {"bar": "missed, with an error in a change of 0.25 eV, or 0.09 without one junction with scandium, where predicting no change has 0.17 and the bar is half of that", "least_change_taken_as_resolved": "0.35 eV"}}, "failed": {"barrier for holes, counting one junction with scandium, which was then left out of the family": "an error in a change of 0.25 eV, against a bar of 0.09 and 0.17 for predicting no change"}}, "limits": "The atoms are at rest and the interfaces abrupt. Each layer is taken as coherent and uniform, whether or not it could be grown so. This method's gaps are mostly too small, by up to about 0.3 eV in cubic III–V compounds, 0.5 in cubic II–VI ones and 0.9 in ZnO, so it can close a narrow gap that is really open. In the first layer, the small cell lines indium up in a chain, which tends to lift and split its top valence levels. That is why the edges are from larger cells. The splitting and the structures that are shown, the superlattice's too, have the chain, and aren't the random alloy's. The random cells' standard errors are only from the scatter between them, and their edges aren't known to have converged with their size. In the first layer, the highest level of some random cells is a tail state with little of Γ's weight, and their band itself lies lower. The alloy of the second layer has only its small cell. An alloy's small cell can split its top valence bands without any strain, which lifts its valence edge. The small cell also mixes the valleys, so the conduction edge can lie 0.3 eV or more above the cell's lowest level, and is then uncertain by about 0.1. The check against measurements was made without the larger cells, so it doesn't test that step.", "definition": "A barrier is the step in energy that a carrier meets in passing from the first layer into the second, as the mean of the superlattice's two interfaces. For electrons it is the second layer's conduction edge less the first's, and for holes the first layer's valence edge less the second's.", "barriers_eV": {"HSE06": {"electrons": 0.762, "holes": 0.206}, "HSE06 with spin–orbit coupling": {"electrons": 0.762, "holes": 0.205}}, "alignment_as_calculated": "of type I, with both carriers in the first layer, though its smaller barrier is near enough to zero for the method's error to change the type", "first_layer": {"material": "In0.3125Al0.5Ga0.1875N", "cell": "one special quasirandom structure of 32 atoms, and 12 random cells of 256 for its edges", "unstrained_a_by_Vegards_law_A": 3.255, "mean_strain_in_plane_percent": -1.7, "strain_along_growth_axis_percent": 1.21, "mean_tensile_stress_in_plane_GPa": -7.2, "mean_bond_lengths_A": {"Al–N": 1.908, "Ga–N": 1.947, "In–N": 2.098}, "band_gap_eV": {"HSE06": 2.943, "HSE06 with spin–orbit coupling": 2.945}, "standard_errors_of_the_random_cells_mean_eV": {"valence_edge": 0.021, "conduction_edge": 0.003, "gap": 0.023}, "small_cells_HSE06_valleys_above_its_own_conduction_edge_eV": {"Γ": [0.0], "U": [2.12, 2.18, 2.08], "M": [2.85, 3.23, 2.83], "K": [2.96]}, "small_cells_r2SCAN_splitting_of_top_two_valence_bands_by_strain_and_its_low_symmetry_eV": 0.175, "small_cells_own_highest_level_above_the_valence_edge_eV": 0.202, "structure_before_relaxing": {"cell_A": [[10.362, 0.0, 0.0], [0.0, 6.364, 0.0], [0.0, -3.182, 5.696]], "symbols": ["Al", "N", "Al", "N", "Al", "N", "Al", "N", "Al", "N", "Ga", "N", "Al", "N", "In", "N", "Ga", "N", "In", "N", "In", "N", "Ga", "N", "Al", "N", "In", "N", "Al", "N", "In", "N"], "positions_A": [[1.295, 0.0, 1.899], [3.238, 0.0, 1.899], [3.886, 1.591, 0.949], [0.648, 1.591, 0.949], [1.295, -1.591, 4.747], [3.238, -1.591, 4.747], [3.886, 0.0, 3.798], [0.648, 0.0, 3.798], [1.295, 3.182, 1.899], [3.238, 3.182, 1.899], [3.886, 4.773, 0.949], [0.648, 4.773, 0.949], [1.295, 1.591, 4.747], [3.238, 1.591, 4.747], [3.886, 3.182, 3.798], [0.648, 3.182, 3.798], [6.476, 0.0, 1.899], [8.419, 0.0, 1.899], [9.067, 1.591, 0.949], [5.829, 1.591, 0.949], [6.476, -1.591, 4.747], [8.419, -1.591, 4.747], [9.067, 0.0, 3.798], [5.829, 0.0, 3.798], [6.476, 3.182, 1.899], [8.419, 3.182, 1.899], [9.067, 4.773, 0.949], [5.829, 4.773, 0.949], [6.476, 1.591, 4.747], [8.419, 1.591, 4.747], [9.067, 3.182, 3.798], [5.829, 3.182, 3.798]]}, "structure_after_relaxing": {"cell_A": [[10.362, 0.0, 0.0], [0.0, 6.364, 0.0], [0.0, -3.182, 5.706]], "symbols": ["Al", "N", "Al", "N", "Al", "N", "Al", "N", "Al", "N", "Ga", "N", "Al", "N", "In", "N", "Ga", "N", "In", "N", "In", "N", "Ga", "N", "Al", "N", "In", "N", "Al", "N", "In", "N"], "positions_A": [[1.378, 0.001, 1.919], [3.258, 0.025, 1.954], [3.809, 1.597, 0.961], [0.893, 1.59, 0.951], [1.352, -1.554, 4.765], [3.23, -1.457, 4.85], [3.816, 0.017, 3.817], [0.735, 0.018, 3.779], [1.388, 3.198, 1.874], [3.228, 3.173, 1.776], [3.872, 4.779, 0.93], [0.835, 4.79, 0.942], [1.343, 1.574, 4.77], [3.186, 1.464, 4.821], [3.826, 3.176, 3.789], [0.918, 3.186, 3.777], [6.347, 0.015, 1.948], [8.287, -0.013, 2.065], [9.127, 1.559, 0.98], [5.689, 1.616, 1.069], [6.427, -1.553, 4.79], [8.529, -1.518, 4.72], [9.104, 0.006, 3.79], [5.674, 0.126, 3.767], [6.364, 3.171, 1.895], [8.203, 3.163, 1.885], [9.046, 4.776, 0.927], [5.837, 4.753, 0.897], [6.404, 1.568, 4.727], [8.279, 1.469, 4.702], [9.11, 3.131, 3.741], [5.934, 3.068, 3.719]]}}, "second_layer": {"material": "Al0.4375Ga0.5625N", "cell": "one special quasirandom structure of 32 atoms", "unstrained_a_by_Vegards_law_A": 3.147, "mean_strain_in_plane_percent": 1.46, "strain_along_growth_axis_percent": -0.86, "mean_tensile_stress_in_plane_GPa": 5.8, "mean_bond_lengths_A": {"Al–N": 1.906, "Ga–N": 1.957}, "band_gap_eV": {"HSE06": 3.91, "HSE06 with spin–orbit coupling": 3.911}, "HSE06_valleys_above_conduction_edge_eV": {"Γ": [0.0], "U": [1.65, 1.59, 1.66], "K": [2.19], "M": [2.68, 2.4, 2.69]}, "r2SCAN_splitting_of_top_two_valence_bands_by_strain_and_the_cells_low_symmetry_eV": 0.127, "structure_before_relaxing": {"cell_A": [[10.362, 0.0, 0.0], [0.0, 6.364, 0.0], [0.0, -3.182, 5.404]], "symbols": ["Al", "N", "Al", "N", "Al", "N", "Al", "N", "Ga", "N", "Ga", "N", "Ga", "N", "Al", "N", "Ga", "N", "Ga", "N", "Ga", "N", "Ga", "N", "Al", "N", "Ga", "N", "Ga", "N", "Al", "N"], "positions_A": [[1.295, 0.0, 1.801], [3.238, 0.0, 1.801], [3.886, 1.591, 0.901], [0.648, 1.591, 0.901], [1.295, -1.591, 4.503], [3.238, -1.591, 4.503], [3.886, 0.0, 3.602], [0.648, 0.0, 3.602], [1.295, 3.182, 1.801], [3.238, 3.182, 1.801], [3.886, 4.773, 0.901], [0.648, 4.773, 0.901], [1.295, 1.591, 4.503], [3.238, 1.591, 4.503], [3.886, 3.182, 3.602], [0.648, 3.182, 3.602], [6.476, 0.0, 1.801], [8.419, 0.0, 1.801], [9.067, 1.591, 0.901], [5.829, 1.591, 0.901], [6.476, -1.591, 4.503], [8.419, -1.591, 4.503], [9.067, 0.0, 3.602], [5.829, 0.0, 3.602], [6.476, 3.182, 1.801], [8.419, 3.182, 1.801], [9.067, 4.773, 0.901], [5.829, 4.773, 0.901], [6.476, 1.591, 4.503], [8.419, 1.591, 4.503], [9.067, 3.182, 3.602], [5.829, 3.182, 3.602]]}, "structure_after_relaxing": {"cell_A": [[10.362, 0.0, 0.0], [0.0, 6.364, 0.0], [0.0, -3.182, 5.404]], "symbols": ["Al", "N", "Al", "N", "Al", "N", "Al", "N", "Ga", "N", "Ga", "N", "Ga", "N", "Al", "N", "Ga", "N", "Ga", "N", "Ga", "N", "Ga", "N", "Al", "N", "Ga", "N", "Ga", "N", "Al", "N"], "positions_A": [[1.313, 0.004, 1.8], [3.228, 0.035, 1.809], [3.868, 1.59, 0.9], [0.694, 1.557, 0.89], [1.31, -1.597, 4.5], [3.24, -1.597, 4.494], [3.854, -0.005, 3.604], [0.705, -0.036, 3.595], [1.307, 3.18, 1.805], [3.271, 3.148, 1.814], [3.887, 4.775, 0.907], [0.678, 4.808, 0.932], [1.305, 1.602, 4.494], [3.276, 1.597, 4.454], [3.881, 3.188, 3.605], [0.614, 3.222, 3.63], [6.456, 0.008, 1.803], [8.415, 0.004, 1.794], [9.077, 1.593, 0.902], [5.786, 1.627, 0.929], [6.457, -1.592, 4.501], [8.429, -1.624, 4.473], [9.091, -0.006, 3.606], [5.762, -0.002, 3.615], [6.459, 3.174, 1.806], [8.385, 3.175, 1.83], [9.064, 4.767, 0.907], [5.854, 4.738, 0.931], [6.466, 1.591, 4.491], [8.444, 1.621, 4.468], [9.063, 3.185, 3.598], [5.79, 3.184, 3.575]]}}, "superlattice_before_relaxing": {"cell_A": [[10.362, 0.0, 0.0], [0.0, 6.364, 0.0], [0.0, 0.0, 22.22]], "symbols": ["Al", "N", "Al", "N", "Al", "N", "Al", "N", "Al", "N", "Ga", "N", "Al", "N", "In", "N", "Ga", "N", "In", "N", "In", "N", "Ga", "N", "Al", "N", "In", "N", "Al", "N", "In", "N", "Al", "N", "Al", "N", "Al", "N", "Al", "N", "Al", "N", "Ga", "N", "Al", "N", "In", "N", "Ga", "N", "In", "N", "In", "N", "Ga", "N", "Al", "N", "In", "N", "Al", "N", "In", "N", "Al", "N", "Al", "N", "Al", "N", "Al", "N", "Ga", "N", "Ga", "N", "Ga", "N", "Al", "N", "Ga", "N", "Ga", "N", "Ga", "N", "Ga", "N", "Al", "N", "Ga", "N", "Ga", "N", "Al", "N", "Al", "N", "Al", "N", "Al", "N", "Al", "N", "Ga", "N", "Ga", "N", "Ga", "N", "Al", "N", "Ga", "N", "Ga", "N", "Ga", "N", "Ga", "N", "Al", "N", "Ga", "N", "Ga", "N", "Al", "N"], "positions_A": [[1.378, 0.001, 1.919], [3.258, 0.025, 1.954], [3.809, 1.597, 0.961], [0.893, 1.59, 0.951], [1.352, 4.81, 4.765], [3.23, 4.907, 4.85], [3.816, 0.017, 3.817], [0.735, 0.018, 3.779], [1.388, 3.198, 1.874], [3.228, 3.173, 1.776], [3.872, 4.779, 0.93], [0.835, 4.79, 0.942], [1.343, 1.574, 4.77], [3.186, 1.464, 4.821], [3.826, 3.176, 3.789], [0.918, 3.186, 3.777], [6.347, 0.015, 1.948], [8.287, 6.351, 2.065], [9.127, 1.559, 0.98], [5.689, 1.616, 1.069], [6.427, 4.811, 4.79], [8.529, 4.846, 4.72], [9.104, 0.006, 3.79], [5.674, 0.126, 3.767], [6.364, 3.171, 1.895], [8.203, 3.163, 1.885], [9.046, 4.776, 0.927], [5.837, 4.753, 0.897], [6.404, 1.568, 4.727], [8.279, 1.469, 4.702], [9.11, 3.131, 3.741], [5.934, 3.068, 3.719], [1.378, 3.183, 7.625], [3.258, 3.207, 7.661], [3.809, 4.779, 6.667], [0.893, 4.772, 6.657], [1.352, 1.628, 10.472], [3.23, 1.725, 10.556], [3.816, 3.199, 9.523], [0.735, 3.2, 9.485], [1.388, 0.016, 7.58], [3.228, 6.355, 7.482], [3.872, 1.597, 6.636], [0.835, 1.608, 6.648], [1.343, 4.756, 10.476], [3.186, 4.646, 10.527], [3.826, 6.358, 9.495], [0.918, 0.004, 9.483], [6.347, 3.197, 7.654], [8.287, 3.169, 7.771], [9.127, 4.741, 6.686], [5.689, 4.798, 6.775], [6.427, 1.629, 10.496], [8.529, 1.664, 10.426], [9.104, 3.188, 9.496], [5.674, 3.308, 9.474], [6.364, 6.353, 7.601], [8.203, 6.345, 7.591], [9.046, 1.594, 6.634], [5.837, 1.571, 6.603], [6.404, 4.75, 10.433], [8.279, 4.651, 10.409], [9.11, 6.313, 9.448], [5.934, 6.25, 9.425], [1.313, 0.004, 13.213], [3.228, 0.035, 13.221], [3.868, 1.59, 12.312], [0.694, 1.557, 12.303], [1.31, 4.767, 15.912], [3.24, 4.767, 15.906], [3.854, 6.359, 15.016], [0.705, 6.328, 15.007], [1.307, 3.18, 13.217], [3.271, 3.148, 13.226], [3.887, 4.775, 12.32], [0.678, 4.808, 12.344], [1.305, 1.602, 15.907], [3.276, 1.597, 15.867], [3.881, 3.188, 15.018], [0.614, 3.222, 15.042], [6.456, 0.008, 13.215], [8.415, 0.004, 13.206], [9.077, 1.593, 12.314], [5.786, 1.627, 12.341], [6.457, 4.772, 15.913], [8.429, 4.74, 15.885], [9.091, 6.358, 15.018], [5.762, 6.362, 15.028], [6.459, 3.174, 13.218], [8.385, 3.175, 13.242], [9.064, 4.767, 12.32], [5.854, 4.738, 12.343], [6.466, 1.591, 15.903], [8.444, 1.621, 15.88], [9.063, 3.185, 15.011], [5.79, 3.184, 14.988], [1.313, 3.186, 18.616], [3.228, 3.217, 18.625], [3.868, 4.772, 17.716], [0.694, 4.739, 17.706], [1.31, 1.585, 21.316], [3.24, 1.585, 21.31], [3.854, 3.177, 20.42], [0.705, 3.146, 20.411], [1.307, 6.362, 18.621], [3.271, 6.33, 18.63], [3.887, 1.593, 17.723], [0.678, 1.626, 17.748], [1.305, 4.784, 21.311], [3.276, 4.779, 21.27], [3.881, 0.006, 20.422], [0.614, 0.04, 20.446], [6.456, 3.19, 18.619], [8.415, 3.186, 18.61], [9.077, 4.775, 17.718], [5.786, 4.809, 17.745], [6.457, 1.59, 21.317], [8.429, 1.558, 21.289], [9.091, 3.176, 20.422], [5.762, 3.18, 20.431], [6.459, 6.356, 18.622], [8.385, 6.357, 18.646], [9.064, 1.585, 17.724], [5.854, 1.556, 17.747], [6.466, 4.773, 21.307], [8.444, 4.803, 21.284], [9.063, 0.003, 20.415], [5.79, 0.002, 20.391]]}, "superlattice_after_relaxing": {"cell_A": [[10.362, 0.0, 0.0], [0.0, 6.364, 0.0], [0.0, 0.0, 22.22]], "symbols": ["Al", "N", "Al", "N", "Al", "N", "Al", "N", "Al", "N", "Ga", "N", "Al", "N", "In", "N", "Ga", "N", "In", "N", "In", "N", "Ga", "N", "Al", "N", "In", "N", "Al", "N", "In", "N", "Al", "N", "Al", "N", "Al", "N", "Al", "N", "Al", "N", "Ga", "N", "Al", "N", "In", "N", "Ga", "N", "In", "N", "In", "N", "Ga", "N", "Al", "N", "In", "N", "Al", "N", "In", "N", "Al", "N", "Al", "N", "Al", "N", "Al", "N", "Ga", "N", "Ga", "N", "Ga", "N", "Al", "N", "Ga", "N", "Ga", "N", "Ga", "N", "Ga", "N", "Al", "N", "Ga", "N", "Ga", "N", "Al", "N", "Al", "N", "Al", "N", "Al", "N", "Al", "N", "Ga", "N", "Ga", "N", "Ga", "N", "Al", "N", "Ga", "N", "Ga", "N", "Ga", "N", "Ga", "N", "Al", "N", "Ga", "N", "Ga", "N", "Al", "N"], "positions_A": [[1.395, 0.016, 1.983], [3.286, 0.046, 1.978], [3.862, 1.568, 0.935], [0.877, 1.584, 1.015], [1.378, 4.805, 4.775], [3.264, 4.899, 4.841], [3.849, 0.021, 3.829], [0.761, 0.02, 3.819], [1.41, 3.178, 1.919], [3.258, 3.152, 1.734], [3.885, 4.808, 0.954], [0.858, 4.788, 1.08], [1.37, 1.573, 4.789], [3.217, 1.469, 4.822], [3.856, 3.169, 3.768], [0.949, 3.178, 3.803], [6.388, 0.039, 1.955], [8.323, 6.371, 2.077], [9.102, 1.544, 0.887], [5.767, 1.61, 0.952], [6.456, 4.8, 4.764], [8.561, 4.835, 4.732], [9.133, 0.01, 3.809], [5.707, 0.136, 3.769], [6.403, 3.15, 1.875], [8.246, 3.164, 1.836], [9.083, 4.806, 0.916], [5.844, 4.759, 1.008], [6.44, 1.565, 4.736], [8.316, 1.479, 4.727], [9.137, 3.125, 3.717], [5.969, 3.044, 3.698], [1.396, 3.181, 7.603], [3.281, 3.208, 7.644], [3.841, 4.779, 6.66], [0.912, 4.769, 6.648], [1.318, 1.628, 10.418], [3.209, 1.74, 10.539], [3.82, 3.198, 9.503], [0.732, 3.195, 9.433], [1.406, 0.013, 7.564], [3.253, 6.349, 7.482], [3.897, 1.593, 6.638], [0.858, 1.606, 6.644], [1.309, 4.751, 10.407], [3.159, 4.628, 10.503], [3.833, 6.355, 9.509], [0.916, 0.006, 9.435], [6.367, 3.195, 7.645], [8.303, 3.172, 7.822], [9.144, 4.744, 6.716], [5.725, 4.799, 6.757], [6.462, 1.634, 10.468], [8.566, 1.69, 10.565], [9.114, 3.193, 9.559], [5.687, 3.309, 9.458], [6.394, 6.349, 7.6], [8.239, 6.347, 7.659], [9.071, 1.596, 6.672], [5.866, 1.566, 6.604], [6.442, 4.741, 10.415], [8.326, 4.646, 10.544], [9.111, 6.326, 9.55], [5.952, 6.245, 9.421], [1.297, -0.01, 13.154], [3.206, 0.02, 13.199], [3.819, 1.619, 12.34], [0.711, 1.561, 12.245], [1.29, 4.769, 15.904], [3.214, 4.773, 15.919], [3.83, 6.354, 15.006], [0.686, 6.322, 14.968], [1.29, 3.2, 13.176], [3.239, 3.164, 13.264], [3.866, 4.745, 12.303], [0.657, 4.811, 12.208], [1.286, 1.598, 15.889], [3.256, 1.592, 15.87], [3.854, 3.194, 15.037], [0.594, 3.228, 15.018], [6.423, -0.012, 13.202], [8.395, -0.001, 13.185], [9.106, 1.616, 12.373], [5.712, 1.632, 12.45], [6.432, 4.776, 15.925], [8.406, 4.745, 15.873], [9.065, 6.355, 15.0], [5.74, 6.349, 15.023], [6.427, 3.193, 13.229], [8.356, 3.176, 13.279], [9.035, 4.738, 12.324], [5.842, 4.73, 12.238], [6.438, 1.592, 15.893], [8.422, 1.617, 15.861], [9.04, 3.189, 15.019], [5.761, 3.202, 14.999], [1.295, 3.187, 18.639], [3.207, 3.218, 18.648], [3.84, 4.773, 17.728], [0.679, 4.739, 17.713], [1.341, 1.582, 21.374], [3.249, 1.569, 21.33], [3.84, 3.178, 20.446], [0.694, 3.146, 20.463], [1.287, 6.364, 18.643], [3.245, 6.331, 18.642], [3.863, 1.592, 17.731], [0.663, 1.627, 17.751], [1.331, 4.785, 21.38], [3.286, 4.795, 21.3], [3.869, 0.005, 20.424], [0.598, 0.04, 20.501], [6.43, 3.191, 18.626], [8.393, 3.186, 18.562], [9.06, 4.775, 17.691], [5.758, 4.809, 17.756], [6.406, 1.584, 21.322], [8.36, 1.544, 21.139], [9.063, 3.179, 20.364], [5.736, 3.185, 20.448], [6.438, 6.355, 18.621], [8.365, 6.357, 18.583], [9.046, 1.586, 17.693], [5.83, 1.557, 17.747], [6.415, 4.781, 21.337], [8.378, 4.816, 21.148], [9.037, 0.001, 20.332], [5.762, -0.002, 20.391]]}, "run_times": ["r²SCAN+rVV10 relaxation of the 32-atom cell in our DFT code (32 atoms): 54 s on 16 vCPUs (Intel Xeon).", "HSE06 levels of the 32-atom cell in our DFT code (32 atoms): 65 s on 16 vCPUs (Intel Xeon).", "r²SCAN+rVV10 relaxation of a random cell of 256 atoms in our DFT code, 12 runs (256 atoms): 154 to 888 s each on 32 vCPUs (AMD EPYC, Intel Xeon).", "HSE06 levels of a random cell of 256 atoms in our DFT code, 6 runs (256 atoms): 125 to 923 s each on 32 vCPUs (AMD EPYC, Intel Xeon).", "HSE06 levels of a random cell of 256 atoms in our DFT code, 6 runs (256 atoms): 17 to 24 s each on one H100."]}